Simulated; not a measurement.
{"formula": "NpNi2", "space_group": "Fd-3m", "property": "relaxed structure and formation energy", "method": {"name": "r²SCAN", "program": "dft", "known_error": "On compounds of Pa to Cm in our tests, with or without rVV10, it missed over 50 measured formation enthalpies by 0.07 to 0.08 eV per atom and 147 volumes by 2.2% on average."}, "notes": ["A learned potential took the relaxation's first steps, and DFT finished it. No distortion of lower symmetry was looked for, except any that an order of spins or orbitals brings, so the crystal may be unstable against one.", "The values with spin–orbit coupling rest on a further run, with no atom moved and the spins started along c. All the others leave it out. With Pa to Cm we haven't tested the coupling's effect on the formation energy, which can differ much between functionals.", "The hull is built from a list of measured and predicted phases of these elements, in the same method. Most of those were relaxed by a learned potential and then loosely by DFT, which in a few left the potential's cell as it was.", "In our tests the cohesive energies of 22 transition metals missed by 0.4 eV per atom on average, and a compound carries its elements' errors in proportion.", "In our tests the cohesive energies of Th to Cm missed by up to 1 eV per atom.", "The states at the Fermi level are averaged over about 0.1 eV.", "A partly filled 5f shell has several states in r²SCAN, and a calculation can end in one that is up to 0.1 eV per atom above the lowest, with another gap and another ranking of the magnetic orders. In our tests, r²SCAN's volumes for metals with moments on uranium, plutonium or americium ran from 6% too small to 15% too large.", "The moments on neptunium are the spins alone, without the orbital moment, which opposes the spin and is usually as large or larger. The real moments on neptunium, and their order, may be quite different, and in many such metals they vanish.", "Neptunium has no stable isotope, so this crystal is radioactive.", "DFT can miss strong correlation in the 5f bands of neptunium, so the real states at the Fermi level may be quite different.", "r²SCAN can give a metal moments that are too large, or that the real one lacks, and can choose the wrong order."], "caution": "Some of these results are doubtful; see the notes after them.", "values": {"formation_energy_eV_per_atom": -0.307, "energy_above_hull_meV_per_atom": 0, "cohesive_energy_eV_per_atom": 4.86, "band_gap_eV": 0.0, "states_at_fermi_level_per_eV_per_atom": 0.49, "unenhanced_sommerfeld_coefficient_mJ_per_K2_per_mol_of_atoms": 1.16, "density_g_per_cm3": 13.18, "volume_Å3_per_atom": 14.89, "magnetic_order": "antiferromagnetic", "kind_of_order_is_decided_in_this_method": true, "net_moment_μB_per_formula_unit": 0.0, "formation_energy_with_spin_orbit_eV_per_atom": -0.297, "band_gap_with_spin_orbit_eV": 0.0, "states_at_fermi_level_with_spin_orbit_per_eV_per_atom": 0.5, "dimensions_of_bonding": 3, "is_polar": false, "nearest_neighbours_Å": {"Ni–Ni": 2.51, "Np–Ni": 2.94}, "neighbours": {"Np": "12 Ni at 2.94 Å and 4 Np at 3.07 Å", "Ni": "6 Ni at 2.51 Å and 6 Np at 2.94 Å [icosahedron]"}, "lowest_mixture_of_other_formulas": [{"formula": "NpNi3", "space_group": "R-3m", "share_of_atoms": 0.667, "formation_energy_eV_per_atom": -0.271, "structure_is_by_analogy": true}, {"formula": "NpNi", "space_group": "Fd-3m", "share_of_atoms": 0.333, "formation_energy_eV_per_atom": -0.272, "structure_is_from": "Alexandria"}], "energy_above_that_mixture_meV_per_atom": -35}, "measured": ["Measured at an unlisted temperature: a = 7.098 Å (Aldred et al., Physical Review B 11, 530, 1975; COD 1537627). The relaxed volume is 0.1% smaller.", "The measured magnetic order of its Np atoms is ferromagnetic, down to 4 K, by magnetisation and neutron diffraction (Aldred et al., Physical Review B, 1975).", "The measured ordered moment of its Np atoms is 1.2 μB, at a low temperature (Aldred et al., Physical Review B, 1975). In Np the orbital moment opposes the spin and is often the larger, so the measured moment can't be compared with a calculated spin, and any nearness of the two is chance.", "The measured Curie temperature of its Np atoms is 32 K (Aldred et al., Physical Review B, 1975).", "A real order can be non-collinear, or repeat over a longer distance than any of the few arrangements that are calculated.", "An ordered moment that is measured by neutrons includes the orbital part, and in an antiferromagnet is lowered by zero-point fluctuations of the spins, while a calculated one is the spin within a sphere.", "Measured: saturation moment per atom 0.4 μB.", "Measured: saturation moment per atom 0.333 μB (cubic Laves phase (MgCu2 type), magnetization).", "Measured: volume 14.90 Å³/atom (diffraction)."], "structure": {"origin_choice": 2, "cell": {"a": 7.096}, "sites": [["Np", "8a", 0.125, 0.125, 0.125], ["Ni", "16d", 0.5, 0.5, 0.5]], "relaxed_in": "r²SCAN", "before_relaxation": {"source": "a measured one from the Crystallography Open Database", "space_group": "Fd-3m", "origin_choice": 2, "cell": {"a": 7.098}, "sites": [["Np", "8a", 0.125, 0.125, 0.125], ["Ni", "16d", 0.5, 0.5, 0.5]]}}, "notes_on_the_results": {"notes": ["The formation energy is relative to α-Np and ferromagnetic fcc Ni.", "Another structure of this formula, one built by analogy in space group P6_3/mmc, lies 29 meV per atom above the crystal.", "The relaxed crystal is itself among the listed phases, one from the Materials Project, and the Materials Project or the COD lists a sample in its space group.", "In its magnetic order, a distortion strains the crystal by up to 1.2% and shifts atoms by up to 0.02 Å, which is averaged out in the structure that is given."]}, "run_times": {"relaxation_and_ground_state": ["r²SCAN single point, 6 runs (spin-polarised): from 14 s (6 atoms, 5×5×5 k-mesh) to 41 s (12 atoms, 256 k-points, light settings) on 4 vCPUs (AMD EPYC), summing to 2.6 min.", "r²SCAN single point, 5 runs (12 atoms, spin-polarised): from 28 s (256 k-points, light settings) to 94 s (490 k-points) on 16 vCPUs (AMD EPYC), summing to 4.7 min.", "r²SCAN relaxation (6 atoms, 432 k-points, spin-polarised, 8 steps): 2.0 min on 4 vCPUs (AMD EPYC).", "r²SCAN relaxation, 4 runs (12 atoms, spin-polarised): from 87 s (256 k-points, 8 steps) to 4.2 min (216 k-points, 10 steps) on 16 vCPUs (AMD EPYC), summing to 9.9 min.", "r²SCAN single point with band energies (12 atoms, 490 k-points, bands at 236 k-points, spin-polarised): 76 s on 16 vCPUs (AMD EPYC).", "r²SCAN single point with density of states (12 atoms, 96 k-points, 768-point k-mesh for the density of states, spin-polarised): 30 s on 16 vCPUs (AMD EPYC).", "r²SCAN+SOC single point with density of states (12 atoms, 96 k-points, 768-point k-mesh for the density of states): 11 min on 16 vCPUs (AMD EPYC).", "Together these used 7.6 vCPU-hours."]}}